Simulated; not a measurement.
{"formula": "V6PtAl5", "space_group": "Immm", "property": "magnetocrystalline anisotropy and orbital moments", "method": {"name": "r²SCAN with spin–orbit coupling, in the projected form, by second variation, summed by tetrahedra, without the spins' canting", "program": "dft", "known_error": "On 20 ferromagnetic metals in our tests, given their measured structures and orders, it had the measured easy direction for 16 and the anisotropy constant within a factor of two for 10, but another order can reverse its sign. r²SCAN has no unique form for spins that can tilt. On 60 random magnets with small cells, in the DFT code but with smearing, older PAW data and coarser k-meshes, the spin–orbit part in its multicollinear form, which we trust less, differed from the projected form's by a median of 21%, and had the other sign for 6."}, "notes": ["In the calculated order, spins are opposed in all of the V2–V2 pairs at 2.64 Å and in all of the V1–V2 pairs at 2.69 Å. An element's sites are numbered as they come in the structure. The real crystal's pattern can be another.", "With so heavy an element, second variation can be a third off a self-consistent result.", "The anisotropy is for 0 K, and includes the dipolar energy. We haven't tested the orbital moments against measurements.", "The remaining notes are on the crystal's structure and ground state.", "r²SCAN can give a metal moments that are too large, or that the real one lacks, and can choose the wrong order.", "r²SCAN's large moments on V made several metals' volumes over 5% too large in our tests."], "values": {"anisotropy_constant_MJ_per_m3": 1.0, "anisotropy_energy_meV_per_magnetic_atom": 0.18, "easy_axis": "a", "hard_axis": "b", "direction_is_clear_of_the_k_point_error": true, "orbital_moments_μB": {"spins along a": {"V1": -0.005, "V2": -0.008}, "spins along c": {"V1": -0.001, "V2": -0.013}}}, "structure": {"cell": {"a": 3.986, "b": 8.19, "c": 10.658}, "sites": [["V", "4g", 0, 0.2696, 0], ["V", "8l", 0, 0.2399, 0.3307], ["Pt", "2b", 0, 0.5, 0.5], ["Al", "2c", 0.5, 0.5, 0], ["Al", "4i", 0, 0, 0.1473], ["Al", "4j", 0.5, 0, 0.3229]], "relaxed_in": "r²SCAN", "starting_structure": "a calculated one from the Alexandria database"}, "ground_state": {"method": "r²SCAN", "program": "dft", "energy_above_hull_meV_per_atom": null, "magnetic_order": "antiferromagnetic"}, "notes_on_the_results": {"notes": ["Spin–orbit coupling is added to the collinear state by second variation. In r²SCAN the spin moments within atomic spheres are V1 ±1.71, V2 ±1.64 μB.", "The easiest direction is a. Spins along c cost 0.181 meV per magnetic atom more, and along b, the hardest, 0.196. The barrier between the first two is K = 1.00 MJ/m³, to within about 0.04 from the k-points and how they are summed.", "In meV per magnetic atom, the energy along c less that along a is made of +0.191 from spin–orbit coupling in second variation with smearing, −0.002 from removing the smearing and −0.008 from the dipolar fields between the atoms (without a sample's shape). Half the change in each element's spin–orbit energy is V +0.046, Pt +0.136, Al +0.001. That splits what two elements cause together equally between them, and would add up to the first part if second order were exact.", "Orbital moments are means over a site's atoms, projected on orthogonalised (Löwdin) atomic orbitals, in second variation, and positive where parallel to the atom's spin.", "The dipolar part is summed over the spin density of the run without spin–orbit coupling. It leaves out each atom's field on itself, taking an atom to be all the points that lie nearest to it.", "In its projected form, r²SCAN sees the spin density only along the direction that is being tested, so a tilt of the spins away from that direction has no exchange field. Symmetry lets the spins cant when they lie along some of these directions. The projected form leaves out the energy of that canting, which can exceed the whole anisotropy, and reverse its sign.", "The finest k-mesh has 10,125 points. The directions' energies are summed on it by tetrahedra, which have no smearing but converge more slowly with the k-mesh. The density, the spin and orbital moments and the elements' shares have a Gaussian smearing of 0.1 eV. The PAW data and the cutoff, of 627 eV, are the defaults of the DFT code.", "The remaining notes are on the crystal's structure and ground state.", "The energy above the hull isn't given."]}, "run_times": {"this_property": ["r²SCAN single point (12 atoms, 375 k-points, spin-polarised): 1.9 min on 8 vCPUs (Intel Xeon).", "NumPy and SciPy, dipolar sum over the spin density: 18 s on 8 vCPUs (Intel Xeon).", "r²SCAN single point with force-theorem magnetic anisotropy, continued from the converged state, 2 runs (12 atoms, 375 k-points, spin-polarised): 13 min (3,000-point k-mesh for the non-self-consistent bands) and 26 min (10,125-point k-mesh for the non-self-consistent bands) on 8 vCPUs (Intel Xeon).", "Together these used 5.5 vCPU-hours."]}}